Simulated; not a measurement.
{"formula": "Sr2Mg4InGe3", "space_group": "P-4m2", "property": "optical response and colour of a metal", "method": {"name": "r²SCAN", "program": "dft", "known_error": "In our tests on 21 metals, its reflectance near 633 nm missed the measured one by 4 percentage points in the median, but by 19 to 28 in copper, TiN and AuAl₂, and in an earlier test by 38 in VN."}, "notes": ["The spectrum is that of independent particles, without local fields or spin–orbit coupling. The free electrons' damping isn't calculated, but taken as 0.1 eV. The transitions between bands are smeared by 0.1 eV, and their lifetimes, which would smooth peaks and dips, are left out.", "A reflectance is a flat surface's at normal incidence, and the colour is that of its mirror reflection in daylight. They and ε are means over polarisations. The film is free-standing and has that mean ε, and the sunlight is AM1.5G. The sphere is far smaller than the wavelength, and a value for a range is a mean over photon energy. The dip is the lowest clear local minimum from 390 to 750 nm, and its place is only rough.", "The lowest plasmon is taken as the first energy at which ε₁ rises through zero with an ε₂ under 2, or under 5 if that zero is sharp. The strongest peak of energy loss can lie far higher. Over 8 eV ε₁ often grazes zero, so the plasmon can be many eV wide, and another zero could have counted. Its energy hasn't been tested against measurement."], "structure": {"cell": {"a": 4.564, "c": 11.673}, "sites": [["Sr", "2g", 0, 0.5, 0.2443], ["Mg", "1a", 0, 0, 0], ["Mg", "1b", 0.5, 0.5, 0], ["Mg", "2g", 0, 0.5, 0.6425], ["In", "1c", 0.5, 0.5, 0.5], ["Ge", "1d", 0, 0, 0.5], ["Ge", "2g", 0, 0.5, 0.8667]], "relaxed_in": "r²SCAN", "starting_structure": "a calculated one from the Alexandria database"}, "values": {"unscreened_plasma_energy_of_free_electrons_eV": 3.99, "least_unscreened_plasma_energy_over_polarisations_eV": 0.76, "polarisation_of_plasmon_and_onset": "across c", "lowest_plasmon_eV": 12.22, "interband_onset_eV": null, "reflectance_percent": {"450 nm": 49, "550 nm": 41, "633 nm": 39, "650 nm": 39}, "permittivity_at_633_nm": {"ε1": 10, "ε2": 12}, "dip_in_reflectance": {"wavelength_nm": 630, "reflectance_percent": 39}, "interband_ε2": {"0.5 eV": 10, "0.75 eV": 11, "1 eV": 10, "1.25 eV": 12, "1.5 eV": 11, "2 eV": 12, "3 eV": 21, "5 eV": 5.5}, "colour_CIELAB": {"L*": 71, "a*": -1, "b*": -8, "C*": 8}, "sunlight_absorbed_by_an_opaque_piece_percent": 50, "daylight_through_a_10_nm_film_percent": 28, "width_of_hyperbolic_range_eV": 0.54, "absorption_of_a_small_sphere_in_water_um2_per_um3": {"400 to 700 nm": 11, "700 to 1350 nm": 8.0}, "mean_interband_ε2_from_800_to_2500_nm": 11}, "ground_state": {"method": "r²SCAN", "program": "dft", "energy_above_hull_meV_per_atom": 57, "magnetic_order": "none"}, "notes_on_the_results": {"notes": ["The free electrons' plasma energy is 3.99 eV (4.9 across c and 0.8 along c). The plasmon is given for light polarised across c, where the crystal conducts best. That polarisation's ε₁ first rises through zero at 1.70 eV, but with an ε₂ of 9.2 that is too damped to count as a plasmon. The lowest zero that is sharp, or has little loss, is the plasmon at 12.22 eV.", "Up to 8 eV, the mean ε₂ of the transitions between bands has a local peak of 21 at 3.0 eV. For light polarised across c, the ε₂ of the transitions between bands is already over 1 at 0.3 eV, the lowest energy that is looked at, so no onset is given. A clear window, in which it stays under 1 just above the plasmon, is looked for only where the plasmon lies under 5 eV.", "At 633 nm, by axis, ε is 3.8 + 8.3i across c and 22 + 20i along c. Depending on the polarisation, it reflects 33% across c and 50% along c, a contrast of 17 points.", "Between 0.5 and 5 eV, a small sphere of it in water absorbs with its most prominent peak at 1.74 eV, where its cross-section for each volume is 12 μm² per μm³ and ε is 0.50 + 9.0i for the polarisation that absorbs most. By 5 eV that cross-section has risen further, to 89. The sphere's plasmon needs ε₁ near −3.5 and a small ε₂.", "From 0.3 eV, the lowest energy that is looked at, to 0.84 eV the crystal is hyperbolic: ε₁ is negative for one polarisation and positive for another, and in both larger in size than ε₂. The loss matters least at 0.37 eV, where ε is −164 + 61i across c and 22 + 9.3i along c. Its upper end is set by the negative ε₁, and just beyond it ε is −17 + 17i across c."]}, "run_times": {"this_property": ["r²SCAN single point with independent-particle optics (10 atoms, 256 k-points, 128-point k-mesh for the optics, 136 bands, k·p interpolation between the k-points): 85 s on 4 vCPUs (AMD EPYC)."]}}